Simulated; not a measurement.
{"formula": "Ti2PdGe2", "space_group": "C2/m", "property": "band gap", "method": {"name": "HSE06, without phonons or spin–orbit coupling", "program": "dft", "known_error": "In our tests HSE06 closed several narrow gaps, of up to 0.3 eV, and an optical one of 0.75 eV. A zero can also be false where the real crystal has a lower symmetry."}, "values": {"band_gap_eV": 0.0}, "structure": {"cell": {"a": 10.078, "b": 3.907, "c": 9.188, "beta": 117.81}, "sites": [["Ti", "4i", 0.0114, 0, 0.1842], ["Ti", "4i", 0.1871, 0, 0.5957], ["Pd", "4i", 0.2895, 0, 0.1427], ["Ge", "4i", 0.3662, 0, 0.918], ["Ge", "4i", 0.4599, 0, 0.6112]], "relaxed_in": "r²SCAN", "starting_structure": "a guess, made by putting other elements into a known structure and scaling its cell"}, "ground_state": {"method": "r²SCAN", "program": "dft", "energy_above_hull_meV_per_atom": 108, "band_gap_eV": 0.0, "magnetic_order": "none"}, "run_times": {"this_property": ["HSE06 single point with band energies (10 atoms, 108 k-points, bands at 11 k-points): 29 s on 16 vCPUs (AMD EPYC)."]}}